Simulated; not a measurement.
{"formula": "CaZnOS", "space_group": "P6_3mc", "property": "the gap and the moments in a hybrid functional", "method": {"name": "a hybrid functional, starting from the crystal as relaxed in r²SCAN", "program": "dft", "settings": {"hybrid": "r2SCANh"}, "run_in": "r²SCANh", "as_run": ["The DFT code calculated the crystal as relaxed in r²SCAN, with no atom moved, in r²SCANh, which has 10% exact exchange at every range, with the rest of exchange and correlation from r²SCAN."], "in_general": "Bands and any moments are made self-consistent in the hybrid from the ground state's magnetic order, with atoms held and without spin–orbit coupling. The less a crystal screens, the more exact exchange it needs. In our tests against 125 nonmagnetic solids' measured gaps, HSE06 was mostly nearer where PBE0 gave under 5 eV, which averaged 0.5 too wide. PBE0 was nearer above. Beyond 6.5 eV both fell short. The DFT code gives the levels and the moments, and our own scripts find the band edges among them."}, "notes": ["The DFT code calculated the crystal as relaxed in r²SCAN, with no atom moved, in r²SCANh, which has 10% exact exchange at every range, with the rest of exchange and correlation from r²SCAN."], "structure": {"cell": {"a": 3.75, "c": 11.333}, "sites": [["Ca", "2b", "1/3", "2/3", 0], ["Zn", "2a", 0, 0, 0.229], ["O", "2a", 0, 0, 0.0616], ["S", "2b", "1/3", "2/3", 0.3107]], "relaxed_in": "r²SCAN", "starting_structure": "a calculated one from the Materials Project"}, "values": {"band_gap_by_r²SCANh_in_eV": 4.07}, "notes_on_the_results": {"notes": ["Band gap (r²SCANh): 4.07 eV, direct, at Γ. r²SCAN's own gap is 3.39 eV, and direct."]}, "run_times": {"this_calculation": ["r²SCANh single point (8 atoms, 50 k-points): 5 s on 16 vCPUs (AMD EPYC)."]}}